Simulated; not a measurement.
{"formula": "GaAl7N8", "space_group": "Cm", "property": "a dopant's or impurity's charge states, levels and formation energy", "of": {"defect": "Sn on Al's site", "site": ["Al", "4b", 0.3348, 0.2494, 0.1681]}, "series": ["Guests on Al's site in GaAl7N8 (Cm)", "Sn on Al's site in different crystals"], "results": {"r²SCAN": {"method": {"name": "r²SCAN supercell at one k-point, searched from several starting structures in PBEsol, corrected for its size, and set against HSE06's band edges, with the energies of the states that are stable or nearly so from a larger supercell of 128 atoms", "program": "VASP 6.6.1 for the supercells and the alignment of the band edges, and our DFT code for the host's permittivities, gap in HSE06 and competing phases, with our own scripts for the search, the relaxations and the size correction", "known_error": "As it's run here, 16 levels of single donors were 0.12 eV from measured ones on average, or 39% of their mean depth. It gave no value for 4 more, which may be the harder ones. The tests of the method as it's run here weren't blind: the calculation, and our rules for which values count, were refined after results on those cases had been seen, though nothing was fitted to them. With earlier builds and no larger supercell, a blind test missed our pass mark on 20 donors, whose depths were 0.15 eV from measured ones on average (75% of the mean depth). Formation energies were checked only for 8 interstitial 3d metals in Si, and were 0.43 eV (16%) from measured ones on average, and mostly too low.", "formation_energies": "They are VASP's, all lowered by 0.08 eV, which is our DFT code's difference from it on single points at a charge of +1, each with its own elements. That is because VASP's PAW files here are lighter."}, "values": {"host_band_gap_in_HSE06_eV": 5.23, "stable_charges": null, "transition_levels": [{"charges": "+1/0", "above_valence_band_eV": null, "below_conduction_band_eV": null}, {"charges": "0/-1", "above_valence_band_eV": null, "below_conduction_band_eV": null}], "formation_energy_with_fermi_level_at_valence_band_top_eV": {"+1": -0.69, "0": null, "-1": 8.26, "-2": 14.05}, "formation_energy_with_fermi_level_in_mid_gap_eV": 1.92, "growth_for_these_energies": {"favours_the_defect": "most", "chemical_potentials_from_elements_at_0_K_eV": {"Sn": 0.0, "Al": -2.23}, "in_equilibrium_with": ["N₂ gas at 1000 K and 1 bar", "elemental Sn", "solid AlN from the Materials Project"]}, "unpaired_electrons": {"+1": 0, "0": 1, "-1": 0}}, "bader_charges": {"method": "Bader's partition of r²SCAN's density in our DFT code, on VASP's structures and spins, in units of e. They are usually much smaller than formal charges.", "by_the_cell's_charge": {"+1": {"guest": 2.06, "nearest_neighbours": [{"element": "N", "count": 4, "mean_charge": -2.12, "in_the_perfect_crystal": -2.4}]}, "−1": {"guest": 1.08, "nearest_neighbours": [{"element": "N", "count": 3, "mean_charge": -2.23, "in_the_perfect_crystal": -2.43}]}}}, "second_code": {"method": "Our DFT code repeated the stable states in r²SCAN as single points on VASP's structures and spins, with its own PAW files and its own energies of the elements. It then searched each for a lower electronic state, with the spin free and the atoms held. The structures, the band edges, any change in a larger supercell and any hydrogen-like estimate are taken from the first calculation, so those aren't checked. For a localised carrier only the closed shell at its structure was repeated, since its energy is taken from that.", "formation_energy_from_the_elements_in_mid_gap": {"VASP_eV": 4.22, "dft_eV": 4.15, "difference_as_percent": -1.8}, "search_by_charge": {"+1": "It found no state more than 0.05 eV lower.", "−1": "It found no state more than 0.05 eV lower."}}}, "HSE06": {"method": {"name": "HSE06 supercell at one k-point, with the atoms relaxed from where r²SCAN left them after a search in PBEsol, and corrected for its size, with r²SCAN's changes of energy in a larger supercell of 128 atoms", "program": "Our DFT code, after the semilocal runs in VASP 6.6.1, with our own scripts for the search, the relaxations and the size correction", "known_error": "As it's run here, 19 levels of single donors were 0.10 eV from measured ones on average, or 32% of their mean depth. It gave no value for 1 more, which may be the harder ones. The tests of the method as it's run here weren't blind: the calculation, and our rules for which values count, were refined after results on those cases had been seen, though nothing was fitted to them. With an earlier build of VASP, no larger supercell and the atoms held, a blind test missed our pass mark on 20 donors, whose depths were 0.13 eV from measured ones on average (59% of the mean depth)."}, "values": {"host_band_gap_eV": 5.23, "stable_charges": [1, -1], "transition_levels": [{"charges": "+1/-1", "above_valence_band_eV": 4.42, "below_conduction_band_eV": 0.8}]}}, "DD-RSH-CAM": {"method": {"name": "DD-RSH-CAM supercell at one k-point, with the atoms relaxed from where r²SCAN left them after a search in PBEsol, and corrected for its size, with r²SCAN's changes of energy in a larger supercell of 128 atoms", "program": "Our DFT code, after the semilocal runs in VASP 6.6.1, with our own scripts for the search, the relaxations and the size correction", "known_error": "As it's run here, 20 levels of single donors were 0.15 eV from measured ones on average, or 50% of their mean depth, and mostly too deep. The tests of the method as it's run here weren't blind: the calculation, and our rules for which values count, were refined after results on those cases had been seen, though nothing was fitted to them. With an earlier build of VASP, no larger supercell and the atoms held, a blind test missed our pass mark on 17 donors, whose depths were 0.19 eV from measured ones on average (79% of the mean depth)."}, "values": {"host_band_gap_eV": 5.99, "stable_charges": [1, -1], "transition_levels": [{"charges": "+1/-1", "above_valence_band_eV": 5.04, "below_conduction_band_eV": 0.95}]}}}, "formation_energy_from_the_elements_in_mid_gap": {"about": "The guest comes from its element at 0 K, and any atom that it replaces returns to its own, so no compound limits their chemical potentials. The Fermi level is in the middle of HSE06's gap, and each method has its own lowest charge there. The elements have r²SCAN's structures and magnetic orders in each method, but for weak moments and moves worth under 0.05 eV, and any change that r²SCAN found in a larger supercell is added in each. Unless it's noted otherwise, the r²SCAN and rev-vdW-DF2 values are VASP's, shifted by our DFT code's difference from it on single points in r²SCAN. The HSE06 value comes from the same code and supercells as its levels, with no dispersion forces. The rev-vdW-DF2 value comes from single points in VASP on r²SCAN's structures and spins, at each charge within 0.5 eV of the lowest in r²SCAN. HSE06's and rev-vdW-DF2's formation energies haven't been checked against measurements.", "r²SCAN": {"program": "VASP, shifted towards our DFT code", "charge": 1, "energy_eV": 4.15}, "HSE06": {"program": "our DFT code", "charge": 1, "energy_eV": 4.14, "by_charge_with_fermi_level_at_valence_band_top_eV": {"+1": 1.52, "−1": 10.37}}, "rev-vdW-DF2": {"program": "VASP, shifted towards our DFT code", "charge": 1, "energy_eV": 4.15}, "agreement": {"on_the_sign": "they agree", "spread_eV": 0.01, "spread_as_percent_of_the_mean_size": 0}}, "explaining_quantities": {"about": "These are for the first supercell, and the charges that came out stable, except those whose energy is only an estimate. Each functional relaxes from the last one's structure, and stops once it's predicted to gain under 8 meV more (16 in r²SCAN, after its first step), so distances may be a few hundredths of an Å off its own minimum, or still the last one's. One k-point can split bonds that should be equal, by as much as 6% for a soft centre in a narrow gap, and so a splitting of that size doesn't show a real distortion. A guest's move off its site may be false too. Orbitals are Kohn–Sham ones at the supercell's one k-point, which misses the band edges, and count from that functional's own valence-band top with no correction for the cell's charge, so they aren't transition levels. The nearest atoms needn't all be bonded.", "host_band_edges_on_r²SCAN's_structure_with_the_mean_potentials_aligned": {"r²SCAN": {"valence_band_top_eV": 0.0, "conduction_band_bottom_eV": 4.48}, "HSE06": {"valence_band_top_eV": -0.63, "conduction_band_bottom_eV": 4.59}}, "host_static_permittivity_in_r²SCAN_principal_values": [8.0, 8.0, 9.3], "r²SCAN": {"moments_and_shares": "within VASP's atomic spheres", "nearest_atoms_of_the_replaced_atom_Å": {"N": [1.89, 1.89, 1.89, 1.89]}, "by_charge": {"+1": {"is_settled": false, "no_atom_moved_in_this_functional": true, "nearest_atoms_Å": {"N": [2.03, 2.03, 2.04, 2.05]}, "guest_off_its_site_Å": 0.01, "largest_move_of_a_host_atom_Å": 0.15, "the_cell's_moment_μB": 0, "highest_filled_orbital": {"eV": -0.23, "percent_on_the_guest": 0}, "lowest_empty_orbital": {"eV": 4.56, "percent_on_the_guest": 24}}, "0": {"is_settled": false, "nearest_atoms_Å": {"N": [2.1, 2.14, 2.15, 2.17]}, "guest_off_its_site_Å": 0.15, "largest_move_of_a_host_atom_Å": 0.33, "percent_of_the_trapped_carrier_on_the_guest": 33}, "-1": {"is_settled": false, "nearest_atoms_Å": {"N": [2.14, 2.16, 2.16, 2.73]}, "guest_off_its_site_Å": 0.11, "largest_move_of_a_host_atom_Å": 0.92, "the_cell's_moment_μB": 0, "highest_filled_orbital": {"eV": 2.6, "percent_on_the_guest": 35}, "lowest_empty_orbital": {"eV": 5.09}}}}, "HSE06": {"moments_and_shares": "Hirshfeld's and Voronoi's, in our DFT code", "nearest_atoms_of_the_replaced_atom_Å": {"N": [1.89]}, "by_charge": {"+1": {"nearest_atoms_Å": {"N": [2.01, 2.02, 2.02, 2.03]}, "guest_off_its_site_Å": 0.02, "largest_move_of_a_host_atom_Å": 0.13, "the_cell's_moment_μB": 0, "highest_filled_orbital": {"eV": -0.24, "percent_on_the_guest": 0}, "lowest_empty_orbital": {"eV": 5.53, "percent_on_the_guest": 17}}, "-1": {"nearest_atoms_Å": {"N": [2.13, 2.15, 2.15, 2.74]}, "guest_off_its_site_Å": 0.11, "largest_move_of_a_host_atom_Å": 0.93, "the_cell's_moment_μB": 0, "highest_filled_orbital": {"eV": 2.74, "percent_on_the_guest": 30}, "lowest_empty_orbital": {"eV": 5.8, "percent_on_the_guest": 17}}}}, "DD-RSH-CAM": {"moments_and_shares": "Hirshfeld's and Voronoi's, in our DFT code", "nearest_atoms_of_the_replaced_atom_Å": {"N": [1.89, 1.89]}, "by_charge": {"+1": {"nearest_atoms_Å": {"N": [2.01, 2.02, 2.02, 2.03]}, "guest_off_its_site_Å": 0.02, "largest_move_of_a_host_atom_Å": 0.13, "the_cell's_moment_μB": 0, "highest_filled_orbital": {"eV": -0.25, "percent_on_the_guest": 0}, "lowest_empty_orbital": {"eV": 6.45, "percent_on_the_guest": 15}}, "-1": {"nearest_atoms_Å": {"N": [2.13, 2.14, 2.14, 2.76]}, "guest_off_its_site_Å": 0.09, "largest_move_of_a_host_atom_Å": 0.94, "the_cell's_moment_μB": 0, "highest_filled_orbital": {"eV": 2.9, "percent_on_the_guest": 32}, "lowest_empty_orbital": {"eV": 6.69}}}}}, "structure": {"host": {"relaxed_in": "r²SCAN", "relaxed_by": "our DFT code", "cell": {"a": 10.019, "b": 6.231, "c": 7.364, "beta": 132.87}, "sites": [["Ga", "2a", 0, 0, 0], ["Al", "2a", 0.0854, 0, 0.6667], ["Al", "2a", 0.5012, 0, 0.0005], ["Al", "2a", 0.5827, 0, 0.666], ["Al", "4b", 0.2511, 0.2502, 0.5008], ["Al", "4b", 0.3348, 0.2494, 0.1681], ["N", "2a", 0.3109, 0, 0.0007], ["N", "2a", 0.3929, 0, 0.6667], ["N", "2a", 0.8052, 0, 1], ["N", "2a", 0.8928, 0, 0.6602], ["N", "4b", 0.0613, 0.2506, 0.5008], ["N", "4b", 0.1471, 0.2548, 0.1709]], "starting_structure": "an ordered model of a disordered alloy, made by putting other elements into a structure from the Materials Project or the Crystallography Open Database and relaxing it with the learned potential PET-OMat"}, "defect_in_r²SCAN": {"supercell_vectors_Å": [[-5.009, -6.231, -5.396], [5.009, -6.231, 5.396], [-5.01, -6.231, 5.398]], "the_16_nearest_atoms_from_the_guest_by_charge_Å": {"+1, not settled": [["N", 0.58, 1.68, -0.98], ["N", 0.64, -1.67, -0.97], ["N", 0.64, 0.0, 1.93], ["N", -2.05, 0.04, 0.01], ["N", 3.07, -0.03, 0.01], ["Al", 2.55, 0.0, 1.83], ["Al", 2.55, -1.58, -0.93], ["Ga", 2.55, 1.59, -0.93], ["Al", -2.57, 0.01, 1.83], ["Al", -0.01, -3.16, 0.0], ["Al", -0.03, -1.58, 2.74], ["Al", -2.57, 1.6, -0.93], ["Ga", -2.58, -1.59, -0.93], ["Al", 0.0, 1.6, 2.74], ["Al", -0.01, 3.18, 0.0], ["Al", 0.0, -1.58, -2.76]], "0, not settled": [["N", 0.62, 1.74, -1.0], ["N", 0.78, 0.17, 1.98], ["N", 0.8, -1.64, -1.14], ["N", -2.16, 0.2, -0.06], ["Al", 0.06, -3.01, -0.07], ["Al", 0.04, -1.43, 2.65], ["Ga", -2.52, -1.45, -0.98], ["Al", -2.53, 0.14, 1.77], ["N", 3.16, 0.09, -0.04], ["Al", 2.64, 0.14, 1.78], ["Al", 2.65, -1.47, -1.0], ["Al", 0.08, -1.47, -2.84], ["Al", 0.07, 1.72, 2.7], ["Al", -2.53, 1.74, -1.0], ["Ga", 2.58, 1.68, -0.98], ["Al", 0.05, 3.26, -0.05]], "-1, not settled": [["N", 0.75, 1.73, -1.01], ["N", 0.87, 0.07, 1.97], ["N", 0.88, -1.67, -1.05], ["N", -2.73, 0.11, -0.03], ["Al", 0.1, -3.04, -0.05], ["Al", 0.09, -1.48, 2.69], ["Ga", -2.53, -1.51, -0.95], ["Al", -2.55, 0.07, 1.8], ["Al", 0.13, -1.52, -2.76], ["Al", 0.12, 1.62, 2.7], ["Al", 0.09, 3.18, -0.04], ["Al", 0.08, 1.64, -2.75], ["Al", -2.57, 1.66, -0.96], ["Al", 2.72, 0.06, 1.79], ["Al", 2.73, -1.51, -0.95], ["Ga", 2.68, 1.61, -0.94]]}}}, "notes": {"on all the methods": ["Charges from +1 to −3 were calculated, in a supercell of 64 atoms whose images lie 9.6 Å apart. There, at one mean-value k-point, away from Γ, VASP relaxed 99 defect structures with PBEsol, and then, with r²SCAN, the best at each charge that the defect held. A relaxation stops, often at its first step in the second functional, once it is predicted to gain under 4 meV more in the first or 8 meV in the second (16 after its first step), and that gain is counted. One that runs out of steps may have up to 50 meV left. The size correction (after Kumagai and Oba) uses a static permittivity of 8.0 to 9.3 by axis. Of the structures in PBEsol, 12 began from random distortions on the reported site, at charges of +1, 0 and −1. Where PBEsol left other forms near the best there, the lowest few were relaxed in r²SCAN too. Last, seven in PBEsol began from the best structure of a nearby charge. That stage found no clearly lower state that is counted. Each of three sites of Al had its own search through the charges. The numbers here are for the site Al5, on which the defect costs least in r²SCAN, to within 0.05 eV, at a charge of 0. Of the five sites that Al has, only three were calculated.", "The levels on the other sites are only for information, and are from r²SCAN's energies in the first supercell, counted from HSE06's valence-band top. On Al3 it costs as much in mid-gap, and has (+1/0) at 4.02 eV; (0/−1) unsettled at 4.70 eV. On Al4 it costs 0.05 eV more in mid-gap, and has (+1/0) at 4.08 eV; (0/−1) unsettled at 4.76 eV.", "Only the nearest neighbours are listed, so longer bonds may be left out.", "An element's sites are numbered in the order in which the structure lists them.", "Every value leaves out spin–orbit coupling, which in r²SCAN hardly changes the host's gap.", "The host was relaxed with its symmetry kept. On a coarser k-mesh that both codes took, VASP's gap with the supercell's PAW files differs from our DFT code's in HSE06 by −0.008 eV (−0.2%), and in DD-RSH-CAM by −0.045 eV (−0.7%). The conduction-band bottom is set by our DFT code's gap, so depths below it from VASP's cells would change by as much against VASP's own.", "DD-RSH-CAM's share of exact exchange comes from the electronic permittivity in r²SCAN, and wasn't made self-consistent. Fitted to the screening in the random-phase approximation on r²SCAN's bands, its inverse range is 1.44 Å⁻¹.", "The search can still miss a lower structure. In 91 settled defects of a random sample, twelve further random starting structures at each charge that they held lowered the least energy at some Fermi level by over 0.1 eV in 11, in r²SCAN's first supercell. The median of those falls was 0.4 eV (17% of the gap), and the largest 1.9 eV. Counting unstable charges too, 27 of 424 states fell by over 0.1 eV. This record's values include no such further random structures.", "To scale any error here, 0.1 eV is 1.9% of this crystal's gap in HSE06. The tests and other runs of ours that the methods' notes cite mostly used earlier builds of the programs."], "on r²SCAN": ["Aligned by the mean electrostatic potential, HSE06's valence-band top lies 0.63 eV below r²SCAN's, and its conduction-band bottom 0.11 eV above r²SCAN's, whose gap is 4.48 eV with the supercell's settings. Unless it is said below, a deep level stays put while those edges move, so its depth changes by that edge's shift.", "With r²SCAN, VASP also relaxed the states that are stable or nearly so in a larger supercell, of 128 atoms whose images lie 11.8 Å apart, and corrected them likewise. That changed their energies by −0.02 eV at +1, −0.02 eV at 0 with the electron trapped and +0.18 eV at −1. The results include those changes, while the structures and the relaxation that follows a capture are the first cell's. Any other charge takes the change of the nearest one that was repeated without a trapped carrier. Counting from the valence-band top, the first cell alone gave (+1/0) at 4.04 eV; (0/−1) unsettled at 4.71 eV. Not all of that is settled.", "The charges' crossing (+1/−1) lies 4.48 eV above the valence-band top.", "At a charge of +1, it has 4 N at 2.04 Å, where Al had 4 N at 1.89 Å. At a charge of −1, it has 3 N at 2.15 Å, where Al had 4 N at 1.89 Å (of which 1 N is now 2.73 Å away), and one N atom has moved 0.9 Å away from the defect's site. At a charge of 0 the defect has the localised electron. 33% of its orbital is on one Sn, with 49% in all on three N nearby. The Sn's 4 bonds to N, of 2.04 Å, lengthen by between 0.08 and 0.12 Å.", "These energies put the crystal 2 meV per atom above its competing phases of other formulas, which is within the functional's error, so it is taken as level with them, which narrows the chemical potentials' range or fixes them.", "The following capture's numbers are only for information, and aren't settled, since the energy of one of its two charges isn't. At a charge of 0 the defect can capture a hole from the valence-band top, which frees 4.04 eV. The atoms then move, by 2.1 amu^½ Å in mass-weighted distance, and give 1.12 eV to phonons, so the emission peaks at 2.93 eV. Of that relaxation, 0.23 eV is the correction for the cell's size, mostly for the ions' polarisation beyond it. The motion and its forces are only those within the cell. By the forces that set off that motion, the phonons' mean energy is 71 meV, and so the Huang–Rhys factor is 16. That makes the band 0.66 eV wide at half its height in the cold, and 0.71 eV at 300 K. The two states' parabolas cross 1.9 eV up, which is the classical barrier to capture without light. Any error in HSE06's gap passes into these energies.", "At a charge of 0 the electron is loosely trapped. In our tests such ones came out up to 1.1 eV deeper than in HSE06, so that charge's energy and levels aren't settled.", "These numbers aren't settled, and are only for information. The charges that came out stable are +1, 0 and −1. With the Fermi level at the valence-band top, the formation energy came out at 3.35 eV at a charge of 0. A localised carrier's energy is from an orbital of the distorted cell without it, and moves with its band edge from r²SCAN to HSE06. Counted from the valence-band top, the runs put the level (+1/0) at 4.04 eV and the level (0/−1) at 4.91 eV.", "With the Fermi level at the valence-band top, the formation energy is 19.94 eV at a charge of −3. By these runs that charge is never stable, and in a larger cell the defect may not keep it.", "N₂ is taken as no richer than at 1000 K and 1 bar, and all else is at 0 K. With the Fermi level less than 0.69 eV above the valence-band top its energy is below zero, so it would form until it had pushed the Fermi level back.", "HSE06 often makes so wide a gap too narrow, by a few tenths of an eV or, in the widest, by over 2 eV, so levels may lie further from one edge or both than is given, and one just inside the true gap may be missed. The edges' error also passes into the formation energies of charged states, and of those with a shallow or localised carrier.", "The chemical potentials rest on energies at 0 K in r²SCAN, by our DFT code, of the elements, the host and any competing phases, each relaxed within its symmetry and searched for lower magnetic states in small cells. Those phases were picked from lists of known and predicted crystals by earlier calculations and learned potentials' estimates, so one may have been missed. Unmeasured cells that seem to be only the host with a little of the guest weren't counted."], "on HSE06": ["Our DFT code then relaxed the perfect cell and six of the defect's structures in HSE06, on the same lattice. The perfect cell's atoms moved by up to 0.01 Å, which gained 0.01 eV, and the defect's structures were given the same moves beforehand. The valence-band top and the gap of 5.23 eV are HSE06's by our DFT code for the crystal's own cell, whose atoms were relaxed likewise, but on a k-mesh and with its symmetry kept. That hardly changed the gap.", "At each structure's end our DFT code searched for a lower electronic state, with the net spin free. The atoms were held in that search, so it can miss a state that is lower only once they have moved. For the states that count it found none more than 0.03 eV lower.", "With r²SCAN, VASP also relaxed the states that are stable or nearly so in a larger supercell, of 128 atoms whose images lie 11.8 Å apart, and corrected them likewise. That changed their energies by −0.02 eV at +1, −0.02 eV at 0 and +0.18 eV at −1. HSE06 wasn't run in that cell, and its energies at those charges are given the same changes. Any other charge takes the change of the nearest one that was repeated without a trapped carrier. Where its own electron is spread and not trapped, that state takes the change of the one without it.", "As the Fermi level rises through the gap, the defect's charge goes from +1 to −1. (+1/−1) lies 4.42 eV above the valence-band top and 0.80 eV below the conduction-band bottom. It takes more than one electron at once (negative U), and there the charge 0 lies 0.12 eV higher.", "Counting from the valence-band top, the study from r²SCAN's energies, in the same gap, has (+1/0) at 4.04 eV; (0/−1) unsettled at 4.91 eV. That study's energy at a charge of 0 isn't plain r²SCAN's, whose self-interaction tends to spread a carrier. The trapped electron's energy is taken from its orbital, as calculated in the same structure without that carrier. Not all of that study's levels are settled.", "At a charge of +1, it has 4 N at 2.02 Å, where Al had 4 N at 1.89 Å. At a charge of −1, it has 3 N at 2.14 Å, where Al had 4 N at 1.89 Å (of which 1 N is now 2.74 Å away), and one N atom has moved 0.9 Å away from the defect's site.", "The defect's own relaxation in HSE06 gained 0.01 eV at +1, 0.02 eV at 0, 0.01 eV at −1, 0.02 eV at −2 and 0.02 eV at −3. With self-interaction taken out, the study in r²SCAN traps an electron 1.19 eV from the conduction-band bottom, at a charge of 0. Methods can differ by half an eV or more on such a carrier, even on one structure.", "The following capture's numbers are only for information, and aren't settled, since one of its two states isn't counted as stable. At a charge of −1 the defect can capture a hole from the valence-band top, which frees 4.31 eV. Of that relaxation, 0.23 eV is the correction for the cell's size, mostly for the ions' polarisation beyond it. The motion and its forces are only those within the cell. By the forces that set off that motion, the phonons' mean energy is 57 meV, and so the Huang–Rhys factor is 22. That makes the band 0.63 eV wide at half its height in the cold, and 0.70 eV at 300 K. The two states' parabolas cross 1.9 eV up, which is the classical barrier to capture without light. Any error in HSE06's gap passes into these energies. This capture is at the level (0/−1), 4.31 eV above the valence-band top and 0.92 eV below the conduction-band bottom. That isn't among the levels above, since the state at a charge of 0 misses being stable by 0.12 eV where it comes nearest. In that state, with one unpaired electron and 68% of the atoms' spin on one Sn and three N, it has 4 N at 2.09 to 2.16 Å, where Al had 4 N at 1.89 Å.", "HSE06 often makes so wide a gap too narrow, by a few tenths of an eV or, in the widest, by over 2 eV, so levels may lie further from one edge or both than is given, and one just inside the true gap may be missed."], "on DD-RSH-CAM": ["Our DFT code then relaxed the perfect cell and six of the defect's structures in DD-RSH-CAM, on the same lattice. The perfect cell's atoms moved by up to 0.01 Å, which gained 0.00 eV, and the defect's structures were given the same moves beforehand. The valence-band top and the gap of 5.99 eV are DD-RSH-CAM's by our DFT code for the crystal's own cell, whose atoms were relaxed likewise, but on a k-mesh and with its symmetry kept. That hardly changed the gap. DD-RSH-CAM's share of exact exchange falls from 100% at short range to 23% at long range, which is the inverse of the crystal's electronic permittivity, and is half way between at 0.3 Å.", "At each structure's end our DFT code searched for a lower electronic state, with the net spin free. The atoms were held in that search, so it can miss a state that is lower only once they have moved. For the states that count it found none more than 0.03 eV lower.", "With r²SCAN, VASP also relaxed the states that are stable or nearly so in a larger supercell, of 128 atoms whose images lie 11.8 Å apart, and corrected them likewise. That changed their energies by −0.02 eV at +1, −0.02 eV at 0 and +0.18 eV at −1. DD-RSH-CAM wasn't run in that cell, and its energies at those charges are given the same changes. Any other charge takes the change of the nearest one that was repeated without a trapped carrier. Where its own electron is spread and not trapped, that state takes the change of the one without it.", "As the Fermi level rises through the gap, the defect's charge goes from +1 to −1. (+1/−1) lies 5.04 eV above the valence-band top and 0.95 eV below the conduction-band bottom. It takes more than one electron at once (negative U), and there the charge 0 lies 0.11 eV higher.", "Counting from the valence-band top, the study from r²SCAN's energies, in HSE06's gap of 5.2 eV, has (+1/0) at 4.04 eV; (0/−1) unsettled at 4.91 eV. That puts (+1/0) 1.19 eV below HSE06's conduction-band bottom. That study's energy at a charge of 0 isn't plain r²SCAN's, whose self-interaction tends to spread a carrier. The trapped electron's energy is taken from its orbital, as calculated in the same structure without that carrier. Not all of that study's levels are settled.", "At a charge of +1, it has 4 N at 2.02 Å, where Al had 4 N at 1.89 Å. At a charge of −1, it has 3 N at 2.14 Å, where Al had 4 N at 1.89 Å (of which 1 N is now 2.76 Å away), and one N atom has moved 0.9 Å away from the defect's site.", "At a charge of −3 it can rearrange, but the best such structure that was found misses being stable by 0.75 eV where it comes nearest: it has 2 N at 2.18 Å and 1 Ga at 2.62 Å, where Al had 4 N at 1.89 Å (of which 2 N are now 2.79 to 2.93 Å away), and lies 0.4 Å off the site, and one N atom has moved 1.3 Å away from the defect's site.", "The defect's own relaxation in DD-RSH-CAM gained 0.01 eV at +1, 0.03 eV at 0, 0.02 eV at −1, 0.03 eV at −2 and 0.04 eV at −3. With self-interaction taken out, the study in r²SCAN traps an electron 1.19 eV from the conduction-band bottom, at a charge of 0. Methods can differ by half an eV or more on such a carrier, even on one structure.", "The following capture's numbers are only for information, and aren't settled, since one of its two states isn't counted as stable. At a charge of −1 the defect can capture a hole from the valence-band top, which frees 4.93 eV. Of that relaxation, 0.23 eV is the correction for the cell's size, mostly for the ions' polarisation beyond it. The motion and its forces are only those within the cell. By the forces that set off that motion, the phonons' mean energy is 57 meV, and so the Huang–Rhys factor is 23. That makes the band 0.64 eV wide at half its height in the cold, and 0.72 eV at 300 K. The two states' parabolas cross 2.5 eV up, which is the classical barrier to capture without light. Any error in DD-RSH-CAM's gap passes into these energies. This capture is at the level (0/−1), 4.93 eV above the valence-band top and 1.05 eV below the conduction-band bottom. That isn't among the levels above, since the state at a charge of 0 misses being stable by 0.11 eV where it comes nearest. In that state, with one unpaired electron and 69% of the atoms' spin on one Sn and three N, it has 4 N at 2.09 to 2.14 Å, where Al had 4 N at 1.89 Å."]}, "run_times": ["HSE06 single point, with a search for lower states, in our DFT code, 2 runs (64 atoms): 99 to 120 s each on 8 vCPUs (AMD EPYC).", "HSE06 relaxation, with a search for lower states, in our DFT code, 7 runs (64 atoms): 53 to 963 s each on 8 vCPUs (AMD EPYC, Intel Xeon).", "HSE06 band edges of the host in our DFT code (16 atoms): 16 s on 16 vCPUs (AMD EPYC).", "HSE06 relaxation of the host's own cell in our DFT code (16 atoms): 155 s on 8 vCPUs (Intel Xeon).", "HSE06 band edges of the host in our DFT code (16 atoms): 84 s on 8 vCPUs (Intel Xeon).", "DD-RSH-CAM single point, with a search for lower states, in our DFT code, 2 runs (64 atoms): 124 to 232 s each on 8 vCPUs (AMD EPYC).", "DD-RSH-CAM relaxation, with a search for lower states, in our DFT code, 7 runs (64 atoms): 70 to 1,360 s each on 8 vCPUs (AMD EPYC, Intel Xeon).", "DD-RSH-CAM band edges of the host in our DFT code (16 atoms): 28 s on 16 vCPUs (AMD EPYC).", "DD-RSH-CAM relaxation of the host's own cell in our DFT code (16 atoms): 94 s on 8 vCPUs (AMD EPYC).", "DD-RSH-CAM band edges of the host in our DFT code (16 atoms): 79 s on 8 vCPUs (AMD EPYC).", "HSE06 single point of a reference in our DFT code, 2 runs (1 to 2 atoms): 12 to 26 s each on 8 vCPUs (AMD EPYC).", "r²SCAN single point, with a search for lower states, in our DFT code, 4 runs (64 atoms): 20 to 60 s each on 8 vCPUs (AMD EPYC, Intel Xeon).", "r²SCAN single point of a reference in our DFT code, 2 runs (1 to 2 atoms): 3 to 5 s each on 8 vCPUs (AMD EPYC)."]}